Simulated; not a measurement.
{"formula": "Mg3TeO6", "space_group": "R-3", "property": "point defect", "of": {"defect": "Al on Mg's site"}, "method": {"name": "r²SCAN supercell at one k-point, searched from several starting structures in PBEsol, corrected for its size, and set against HSE06's band edges", "program": "VASP 6.6.1, with our DFT code for the band edges and the permittivity, and pydefect 0.10.1 for the correction", "known_error": "Twenty donors' levels were 0.15 eV from measured ones on average, but the seven deeper than 0.1 eV were 0.4 off and the worst 1.4; formation energies were 0.5 eV off for Schottky and Frenkel pairs, nearly all in halides, and a like calculation of neutral oxygen vacancies was 0.8 eV off."}, "notes": ["Charges from +1 to −1 were calculated, in a supercell of 80 atoms whose images lie 10.3 Å apart. There, at one mean-value k-point, away from Γ, VASP relaxed twelve defect structures with PBEsol, and then, with r²SCAN, the best at each charge that the defect held. A relaxation stops, often at its first step in the second functional, once it is predicted to gain under 4 meV more in the first or 8 meV in the second, and that gain is counted. One that runs out of steps may have up to 50 meV left. The size correction (after Kumagai and Oba) uses a static permittivity of 7.6 to 9.2 by axis.", "The remaining notes are on the crystal's structure and ground state.", "The gap in r²SCAN is typically 20 to 30% too narrow, by our tests."], "caution": "Some of these results are doubtful; see the notes after them.", "structure": {"cell": {"a": 8.6, "c": 10.323}, "sites": [["Mg", "18f", 0.0404, 0.2654, 0.2111], ["Te", "3a", 0, 0, 0], ["Te", "3b", 0, 0, 0.5], ["O", "18f", 0.025, 0.1857, 0.8844], ["O", "18f", 0.0291, 0.2017, 0.4006]], "relaxed_in": "r²SCAN", "starting_structure": "a calculated one from the Materials Project"}, "values": {"host_band_gap_eV": 5.1, "stable_charges": [1, 0], "further_charges_may_be_stable": true, "transition_levels": [{"charges": "+1/0", "above_valence_band_eV": null, "below_conduction_band_eV": null}], "formation_energy_with_fermi_level_at_valence_band_top_eV": {"+1": -1.92, "0": null, "-1": 7.09}, "formation_energy_with_fermi_level_in_mid_gap_eV": 0.63, "growth_for_these_energies": {"favours_the_defect": "most", "chemical_potentials_from_elements_at_0_K_eV": {"Al": -6.21, "Mg": -4.79}, "in_equilibrium_with": ["solid MgAl₂O₄ from the Materials Project", "solid Al₂TeO₆ (structure by analogy)", "solid Mg₂Te₃O₈ from the Materials Project"]}, "unpaired_electrons": {"+1": 0, "0": 1}}, "ground_state": {"method": "r²SCAN", "program": "our DFT code", "energy_above_hull_meV_per_atom": 0, "magnetic_order": "none"}, "notes_on_the_results": {"notes": ["Aligned by the mean electrostatic potential, HSE06's valence-band top lies 0.86 eV below r²SCAN's, and its conduction-band bottom 0.29 eV above r²SCAN's, whose gap is 3.95 eV with the supercell's settings. These values leave out spin–orbit coupling, which hardly changes the ground state's gap. Unless it is said below, a deep level stays put while those edges move, so its depth changes by that edge's shift.", "It isn't known whether the defect can turn negative.", "At a charge of +1, it has 6 O at 1.89 to 2.12 Å, where Mg had 6 O at 2.02 to 2.27 Å. At a charge of 0 the defect has the localised electron. 27% of its orbital is on one Te, with 65% in all on six O nearby. The Te's 6 bonds to O, of 1.90 to 1.95 Å, lengthen by between 0.07 and 0.17 Å.", "At a charge of −1 it or the atoms near it can rearrange, but the best such structure that was found misses being stable by 0.07 eV where it comes nearest: it has 6 O at 1.82 to 2.04 Å, where Mg had 6 O at 2.02 to 2.27 Å.", "The following capture's numbers are only for information, and aren't settled, since the energy of one of its two charges isn't. At a charge of 0 the defect can capture a hole from the valence-band top, which frees 3.83 eV. The atoms then move, by 1.7 amu^½ Å in mass-weighted distance, and give 1.57 eV to phonons, so the emission peaks at 2.26 eV. Of that relaxation, 0.39 eV is the correction for the cell's size, mostly for the ions' polarisation beyond it. The motion and its forces are only those within the cell. By the forces that set off that motion, the phonons' mean energy is 71 meV, and so the Huang–Rhys factor is 22. That makes the band 0.78 eV wide at half its height in the cold, and 0.84 eV at 300 K. The two states' parabolas cross 0.82 eV up, which is the classical barrier to capture without light. Any error in HSE06's gap passes into these energies.", "At a charge of 0 the electron is loosely trapped. In our tests such ones came out up to 1.1 eV deeper than in HSE06, so that charge's energy and levels aren't settled.", "These numbers aren't settled, and are only for information. With the Fermi level at the valence-band top, the formation energy came out at 1.91 eV at a charge of 0. A localised carrier's energy is from an orbital of the distorted cell without it, and moves with its band edge from r²SCAN to HSE06. Counted from the valence-band top, the runs put the level (+1/0) at 3.83 eV.", "O₂ is taken as no richer than at 1000 K and 1 bar, and all else is at 0 K. With the Fermi level less than 1.92 eV above the valence-band top its energy is below zero, so it would form until it had pushed the Fermi level back.", "Only the nearest neighbours are listed, so longer bonds may be left out. HSE06 often makes so wide a gap too narrow, by a few tenths of an eV or, in the widest, by over 2 eV, so levels may lie further from one edge or both than is given, and one just inside the true gap may be missed. The edges' error also passes into the formation energies of charged states, and of those with a shallow or localised carrier.", "The remaining notes are on the crystal's structure and ground state.", "Learned potentials relaxed some other structures of this formula and put them higher, and DFT didn't calculate them, so one may still be lower."]}, "run_times": {"this_property": ["Our DFT code, r²SCAN single point (20 atoms, 54 k-points): 5 s on 4 vCPUs (AMD EPYC 9R45).", "Our DFT code, HSE06 single point with band energies (20 atoms, 3×3×3 k-mesh, bands at 2 k-points): 34 s on 16 vCPUs (AMD EPYC).", "Our DFT code, r²SCAN single point with band energies (20 atoms, 108 k-points, bands at 4 k-points): 10 s on 4 vCPUs (AMD EPYC).", "Our DFT code, r²SCAN DFPT Γ-point phonons, permittivity and Born charges with their ground state (20 atoms, 54 k-points, further k-points of its own for the field's response): 30 s on 16 vCPUs (AMD EPYC).", "pydefect, finite-size charge corrections, 19 runs: 2 to 3 s each on 4 vCPUs (AMD EPYC), summing to 44 s.", "Its runs, timed or not, include those on the perfect crystal, and any on an element, but not those behind its hull of competing phases."]}}